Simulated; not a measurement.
{"formula": "Sb2S3", "space_group": "Pnma", "property": "core-level shift in X-ray photoemission", "of": {"line": "Sb 3d", "reference": "antimony, in space group 166"}, "method": {"name": "r²SCAN without spin–orbit coupling, with a core electron taken out of one atom in a supercell of 60 atoms, and the valence electrons relaxed (ΔSCF). Our own script subtracts the reference crystal's result", "program": "VASP 6.6.1, with our DFT code and pydefect 0.10.1 for a charged supercell's images", "known_error": "In our tests on 31 lines of mostly covalent crystals with a gap and no oxygen or halogen, it missed the measured shifts by 0.3 eV on average, usually too high, and by about 0.9 in diamond, AlN and ZnS, while in ionic oxides most shifts were about 1 eV too high."}, "notes": ["The hole leaves the supercell charged. The screening part includes a correction of +0.16 eV for its periodic images, with the electrons' permittivity of 7.8 to 13.6 that our DFT code gives in r²SCAN.", "Counted from the valence band's top, as the known error's measurements of such crystals are too, a shift tells as much of that top as of the atom's charge. Counted from the Fermi level, as most spectra are, the line would lie higher by up to that top's real distance from the conduction band. The top is r²SCAN's, whose error differs between kinds of state, so a small shift between two crystals with unlike tops may be the functional's.", "The sites of Sb are numbered as the structure lists them, and a value without a site is the mean over its atoms.", "A positive shift is a higher binding energy than the reference's. The initial-state part is from the level's depth in the ground state, and the screening part is positive where the hole is screened less well than in the reference. Satellites, vibrations and surfaces are left out.", "The level's depth is from the crystal's own cell, and the screening part from two runs of the supercell with the same settings, with the hole and without. There the hole's atom is a species of its own, and the others may have softer PAW files.", "The reference was calculated at its measured structure.", "The remaining notes are on the crystal's structure and ground state.", "The gap in r²SCAN+rVV10 is typically 20 to 30% too narrow, by our tests."], "caution": "The crystal's structure or ground state is in some doubt; see the notes after the results.", "structure": {"cell": {"a": 11.472, "b": 3.841, "c": 11.215}, "sites": [["Sb", "4c", 0.029, 0.25, 0.1734], ["Sb", "4c", 0.3525, 0.25, 0.9652], ["S", "4c", 0.0496, 0.25, 0.6224], ["S", "4c", 0.2048, 0.25, 0.3092], ["S", "4c", 0.376, 0.25, 0.5607]], "relaxed_in": "r²SCAN+rVV10", "starting_structure": "a measured one from the Crystallography Open Database"}, "values": {"binding_energy_from_the_valence_band_top_eV": 528.57, "binding_energy_shift_eV": 0.37, "initial_state_part_eV": -0.38, "screening_part_eV": 0.75, "binding_energy_from_the_valence_band_top_by_site_eV": {"Sb1": 528.59, "Sb2": 528.55}, "binding_energy_shift_by_site_eV": {"Sb1": 0.39, "Sb2": 0.35}, "initial_state_part_by_site_eV": {"Sb1": -0.36, "Sb2": -0.4}, "screening_part_by_site_eV": {"Sb1": 0.75, "Sb2": 0.75}, "counted_from": "the valence band's top", "reference_counted_from": "the Fermi level"}, "ground_state": {"method": "r²SCAN+rVV10", "program": "our DFT code", "energy_above_hull_meV_per_atom": 0, "magnetic_order": "none"}, "notes_on_the_results": {"notes": ["The remaining notes are on the crystal's structure and ground state.", "Only estimates put some other structures of this formula higher, so one may still be lower. They rest partly on a stored DFT result in ABINIT's r²SCAN, shifted by a fit to the scale of our DFT code's r²SCAN+rVV10, and partly on a structure that a learned potential relaxed, and DFT didn't."]}, "run_times": {"this_property": ["Our DFT code, r²SCAN DFPT permittivity and Born charges with their ground state (20 atoms, 40 k-points, further k-points of its own for the field's response): 82 s on 16 vCPUs (AMD EPYC).", "pydefect, image-charge correction: 1 s on 4 vCPUs (Intel Xeon).", "Its runs, timed or not, include those on its reference."]}}